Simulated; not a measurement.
{"formula": "Sr2Sn(OH)8", "space_group": "P2_1/c", "property": "effective masses", "method": {"name": "r²SCAN+rVV10 without spin–orbit coupling or phonons, as the bare bands' conductivity masses, averaged over each edge's carriers at 300 K", "program": "The DFT code and BoltzTraP2 26.3.1", "known_error": "We have no test on bands as narrow as its holes', whose masses depend strongly on the functional, and whose real carriers often hop as small polarons, while in our tests the electrons' masses of 12 semiconductors were 8% off HSE06's."}, "notes": ["A carrier's mass is the harmonic mean over directions.", "The distance to the next band is the least at one k-point, among the states within 0.1 eV of the edge.", "Coordinates of k are in the reciprocal axes of the conventional cell.", "The remaining notes are on the crystal's structure and ground state.", "The gap in r²SCAN+rVV10 is typically 20 to 30% too narrow, by our tests."], "caution": "The crystal's structure or ground state is in some doubt; see the notes after the results.", "values": {"electron_mass_mₑ": 0.45, "electron_masses_by_direction_mₑ": {"along b": 0.44, "at 3° from the normal to the bc plane": 0.45, "at 3° from c": 0.47}, "electron_density_of_states_mass_mₑ": 0.44, "effective_density_of_conduction_states_at_300_K_per_cm3": 7.4e+18, "conduction_bottom_at": "Γ", "distance_to_the_next_conduction_band_eV": 1.33, "hole_mass_mₑ": 8.7, "hole_masses_by_direction_mₑ": {"at 15° from the normal to the bc plane": 5.3, "along b": 9.6, "at 15° from c": 20}, "hole_density_of_states_mass_mₑ": 13, "effective_density_of_valence_states_at_300_K_per_cm3": 1.1e+21, "valence_top_at": "near k = (0.34, 0, 0.15)", "distance_to_the_next_valence_band_eV": 0.0}, "structure": {"cell": {"a": 6.816, "b": 10.601, "c": 5.824, "beta": 115.85}, "sites": [["Sr", "4e", 0.2915, 0.1187, 0.6463], ["Sn", "2a", 0, 0, 0], ["O", "4e", 0.0901, 0.1775, 0.9252], ["O", "4e", 0.1021, 0.5726, 0.2418], ["O", "4e", 0.3058, 0.5203, 0.7881], ["O", "4e", 0.4356, 0.7347, 0.4409], ["H", "4e", 0.0417, 0.7237, 0.6792], ["H", "4e", 0.2221, 0.6327, 0.3383], ["H", "4e", 0.3267, 0.6082, 0.8518], ["H", "4e", 0.5738, 0.2098, 0.2237]], "relaxed_in": "r²SCAN+rVV10", "starting_structure": "a calculated one from the Materials Project"}, "ground_state": {"method": "r²SCAN+rVV10", "program": "dft", "energy_above_hull_meV_per_atom": 38, "magnetic_order": "none"}, "notes_on_the_results": {"notes": ["The valence band comes within 0.02 eV of its top at the zone-boundary point k = (0.5, 0, 0) too.", "The remaining notes are on the crystal's structure and ground state.", "The crystal's relaxation moved far from the starting structure.", "The crystal lies 38 meV per atom above another structure of this formula, a measured one (COD 1522227) in space group P2_1/c too but with its atoms arranged differently."]}, "run_times": {"this_property": ["r²SCAN+rVV10 single point with band energies, 7 runs (38 atoms, 32 k-points): from 8 s (bands at 1 k-point) to 33 s (bands at 320 k-points) on 16 vCPUs (AMD EPYC), summing to 2.4 min.", "BoltzTraP2, band interpolation and Boltzmann transport (38 atoms, 11 bands, 565 irreducible k-points): 26 s on 4 vCPUs (AMD EPYC).", "Together these used 40 vCPU-minutes."]}}